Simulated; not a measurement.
{"formula": "ScIn2CrO6", "space_group": "R3", "property": "magnetic ground state among collinear orders", "method": {"name": "r²SCAN+U (U = 1 eV on Cr)", "program": "dft", "known_error": "On oxides and halides with a U in our tests, it told rightly whether a magnet has a net moment or is an antiferromagnet in 158 of 184, missed measured ordered moments by 0.3 μB on average, and gave an order to 10 of 11 that really have none. Its competing phases and elements may have used any of our builds. Put on one zero, their energies agreed within 0.13 meV per atom in nine of ten, but about one magnetic run in fifty ended in another state."}, "notes": ["The moments are spins alone, and a site's is that within a sphere whose radius is about 0.4 of its atom's shortest bond.", "In our tests on oxides, the gap in r²SCAN with a U missed measured ones by 0.5 eV on average, and was about as often too wide as too narrow."], "caution": "Some of these results are doubtful; see the notes after them.", "values": {"magnetic_order": "antiferromagnetic", "kind_of_order_is_decided_in_this_method": true, "net_moment_μB_per_formula_unit": 0.0, "site_moments_μB": {"Cr": [2.47, -2.47]}, "list_of_orders": [{"order": "the ground state's order (spins opposed in 2/3 of the Cr–Cr pairs at 5.33 Å and 2/3 at 5.64 Å)", "energy_meV_per_magnetic_atom": -1.3}, {"order": "spins opposed in 2/3 of the Cr–Cr pairs at 5.33 Å and 1/3 at 5.64 Å", "energy_meV_per_magnetic_atom": -0.8}, {"order": "spins opposed in none of the Cr–Cr pairs at 5.33 Å and all at 5.64 Å", "energy_meV_per_magnetic_atom": -0.5}, {"order": "parallel spins", "energy_meV_per_magnetic_atom": 0}]}, "structure": {"cell": {"a": 5.332, "c": 14.174}, "sites": [["Sc", "3a", 0, 0, 0], ["In", "3a", 0, 0, 0.2127], ["In", "3a", 0, 0, 0.7185], ["Cr", "3a", 0, 0, 0.5075], ["O", "9b", 0.0116, 0.6329, 0.7696], ["O", "9b", 0.0216, 0.3021, 0.5993]], "relaxed_in": "r²SCAN+U (U = 1 eV on Cr)", "starting_structure": "a calculated one from the Alexandria database"}, "ground_state": {"method": "r²SCAN+U", "program": "dft", "energy_above_hull_meV_per_atom": 54}, "notes_on_the_results": {"notes": ["By their coarse meshes of k-points, the list's energies can be several meV off.", "Spins are opposed in 2/3 of the Cr–Cr pairs at 5.33 Å and in 2/3 at 5.64 Å. The spins form alternating (012) layers, 3.9 Å apart.", "This is the lowest state found from five collinear starts. The list's distances and energies, per Cr, are from rougher runs with fewer k-points, on the structure relaxed from parallel spins. With the full k-points, and relaxed only where that promised a gain, this state lies 1.3 meV per Cr below parallel spins. Relaxing this order promised next to no gain, so its structure is the one to which the parallel start relaxed. The list leaves out the state without moments, which lies at +3313."]}}